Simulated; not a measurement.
{"formula": "YCo2NiB", "space_group": "P4/mmm", "property": "magnetocrystalline anisotropy and orbital moments", "method": {"name": "r²SCAN with spin–orbit coupling, in the projected form, by second variation, summed by tetrahedra, without the spins' canting", "program": "dft", "known_error": "On 20 ferromagnetic metals in our tests, given their measured structures and orders, it had the measured easy direction for 16 and the anisotropy constant within a factor of two for 10, but another order can reverse its sign. r²SCAN has no unique form for spins that can tilt. On 60 random magnets with small cells, in the DFT code but with smearing, older PAW data and coarser k-meshes, the spin–orbit part in its multicollinear form, which we trust less, differed from the projected form's by a median of 21%, and had the other sign for 6."}, "notes": ["In the calculated order, spins are opposed in half of the Co–Co pairs at 2.82 Å and in all at 3.98 Å. The real crystal's pattern can be another.", "The anisotropy is for 0 K, and includes the dipolar energy. We haven't tested the orbital moments against measurements.", "The remaining notes are on the crystal's structure and ground state.", "r²SCAN puts the magnetic metals Cr, Fe and Co too low in energy beside many of their compounds, so one that has been made can seem unstable, most of all where that element is among its competing phases.", "r²SCAN can give a metal moments that are too large, or that the real one lacks, and can choose the wrong order."], "caution": "The crystal's structure or ground state is in some doubt; see the notes after the results.", "values": {"anisotropy_constant_MJ_per_m3": 0.089, "anisotropy_energy_meV_per_magnetic_atom": 0.018, "easy_axis": "[110]", "hard_axis": "c", "direction_is_clear_of_the_k_point_error": true, "orbital_moments_μB": {"spins along [110]": {"Co": 0.045}, "spins along [1 −1 0]": {"Co": 0.045}}}, "structure": {"cell": {"a": 3.982, "c": 3.974}, "sites": [["Y", "1a", 0, 0, 0], ["Co", "2e", 0, 0.5, 0.5], ["Ni", "1c", 0.5, 0.5, 0], ["B", "1d", 0.5, 0.5, 0.5]], "relaxed_in": "r²SCAN", "starting_structure": "a calculated one from the Alexandria database"}, "ground_state": {"method": "r²SCAN", "program": "dft", "energy_above_hull_meV_per_atom": 117, "magnetic_order": "antiferromagnetic"}, "notes_on_the_results": {"notes": ["Spin–orbit coupling is added to the collinear state by second variation. In r²SCAN the spin moments within atomic spheres are Co ±1.24 μB.", "The easiest direction is [110]. Spins along [1 −1 0] cost 0.0175 meV per magnetic atom more, and along c, the hardest, 0.0618. The barrier between the first two is K = 0.089 MJ/m³, to within about 0.007 from the k-points and how they are summed. The order has less symmetry than the crystal, and these directions are for one of its domains.", "In meV per magnetic atom, the energy along [1 −1 0] less that along [110] is made of +0.0289 from spin–orbit coupling in second variation with smearing, +0.0028 from removing the smearing and −0.0142 from the dipolar fields between the atoms (without a sample's shape). Half the change in each element's spin–orbit energy is Y +0.0142, Co +0.0283, Ni −0.0140, B +0.0001. That splits what two elements cause together equally between them, and would add up to the first part if second order were exact.", "Orbital moments are means over a site's atoms, projected on orthogonalised (Löwdin) atomic orbitals, in second variation, and positive where parallel to the atom's spin.", "The dipolar part is summed over the spin density of the run without spin–orbit coupling. It leaves out each atom's field on itself, taking an atom to be all the points that lie nearest to it. With touching spheres as the atoms, it would be −0.0112 meV per magnetic atom, in place of −0.0142.", "In its projected form, r²SCAN sees the spin density only along the direction that is being tested, so a tilt of the spins away from that direction has no exchange field. Symmetry lets the spins cant when they lie along some of these directions. The projected form leaves out the energy of that canting, which can exceed the whole anisotropy, and reverse its sign.", "The finest k-mesh has 2,744 points. The directions' energies are summed on it by tetrahedra, which have no smearing but converge more slowly with the k-mesh. The density, the spin and orbital moments and the elements' shares have a Gaussian smearing of 0.1 eV. The PAW data and the cutoff, of 561 eV, are the defaults of the DFT code.", "The remaining notes are on the crystal's structure and ground state.", "In its magnetic order, a distortion strains the crystal by up to 1.6%, which is averaged out in the structure that is given."]}, "run_times": {"this_property": ["r²SCAN single point (10 atoms, 7×7×7 k-mesh, spin-polarised): 40 s on 4 vCPUs (Intel Xeon).", "NumPy and SciPy, dipolar sum over the spin density: 10 s on 4 vCPUs (Intel Xeon).", "r²SCAN single point with force-theorem magnetic anisotropy, continued from the converged state (10 atoms, 7×7×7 k-mesh, 14×14×14 k-mesh for the non-self-consistent bands, spin-polarised): 5.6 min on 4 vCPUs (Intel Xeon).", "Together these used 26 vCPU-minutes."]}}